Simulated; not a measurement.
{"formula": "LaScP", "space_group": "P4/nmm", "property": "electric field gradients and quadrupole couplings", "method": {"name": "r²SCAN", "program": "dft", "known_error": "In our tests on 74 crystals, none a known magnet or with a U, 83 quadrupole couplings lay typically 10% from the measured ones, but small ones can be far off, and in four salts with nearly degenerate d orbitals Fe's Mössbauer splittings were mostly 1.6 to 3 times too large."}, "notes": ["The gradients are for atoms at rest. Vzz is the tensor's principal value of largest size. A coupling is the size of eQVzz/h, for the isotope's tabulated quadrupole moment Q (Stone, IAEA, INDC(NDS)-0833, 2021).", "The gradients are those of the magnetic state, whose order, uneven filling of the orbitals or slight distortion can give a site a gradient or an asymmetry that the structure's symmetry forbids. Where it makes a site's atoms differ, the largest is given. An NQR line leaves out the hyperfine field of that order, which would split it.", "The remaining notes are on the crystal's structure and ground state.", "r²SCAN can give a metal moments that are too large, or that the real one lacks, and can choose the wrong order."], "caution": "Some of these results are doubtful; see the notes after them.", "structure": {"origin_choice": 2, "cell": {"a": 4.145, "c": 8.289}, "sites": [["La", "2c", 0.25, 0.25, 0.3518], ["Sc", "2a", 0.75, 0.25, 0], ["P", "2c", 0.25, 0.25, 0.7748]], "relaxed_in": "r²SCAN", "starting_structure": "a calculated one from the Alexandria database"}, "values": {"sites": {"La": {"Vzz_1e21_V_per_m2": -0.26, "asymmetry": 0.0, "isotope": "139La", "quadrupole_coupling_size_MHz": 1.29, "highest_NQR_line_MHz": 0.277}, "Sc": {"Vzz_1e21_V_per_m2": -1.41, "asymmetry": 0.0, "Vzz_axis": "along c", "isotope": "45Sc", "quadrupole_coupling_size_MHz": 7.51, "highest_NQR_line_MHz": 1.61}, "P": {"Vzz_1e21_V_per_m2": 1.42, "asymmetry": 0.0}}}, "ground_state": {"method": "r²SCAN", "program": "dft", "energy_above_hull_meV_per_atom": 41, "magnetic_order": "ferromagnetic"}, "notes_on_the_results": {"notes": ["At La and P, a coarser mesh of k-points may change the gradient by up to a quarter, or by 0.04 × 10²¹ V/m² where it is small."]}, "run_times": {"this_property": ["r²SCAN single point with electric field gradients, 2 runs (6 atoms, spin-polarised): 26 s (1,280 k-points) and 64 s (2,744 k-points) on 16 vCPUs (Intel Xeon)."]}}